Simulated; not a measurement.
{"formula": "Ta4NiB", "space_group": "P4/mcc", "property": "optical response and colour of a metal", "method": {"name": "r²SCAN", "program": "dft", "known_error": "In our tests on 21 metals, its reflectance near 633 nm missed the measured one by 4 percentage points in the median, but by 19 to 28 in copper, TiN and AuAl₂, and in an earlier test by 38 in VN."}, "notes": ["The spectrum is that of independent particles, without local fields or spin–orbit coupling. The free electrons' damping isn't calculated, but taken as 0.1 eV. The transitions between bands are smeared by 0.1 eV, and their lifetimes, which would smooth peaks and dips, are left out.", "A reflectance is a flat surface's at normal incidence, and the colour is that of its mirror reflection in daylight. They and ε are means over polarisations. The film is free-standing and has that mean ε, and the sunlight is AM1.5G. The sphere is far smaller than the wavelength, and a value for a range is a mean over photon energy.", "The lowest plasmon is taken as the first energy at which ε₁ rises through zero with an ε₂ under 2, or under 5 if that zero is sharp. The strongest peak of energy loss can lie far higher. Over 8 eV ε₁ often grazes zero, so the plasmon can be many eV wide, and another zero could have counted. Its energy hasn't been tested against measurement."], "values": {"unscreened_plasma_energy_of_free_electrons_eV": 2.73, "least_unscreened_plasma_energy_over_polarisations_eV": 2.42, "polarisation_of_plasmon_and_onset": "along c", "lowest_plasmon_eV": 20.87, "interband_onset_eV": null, "reflectance_percent": {"450 nm": 51, "550 nm": 54, "633 nm": 59, "650 nm": 59}, "permittivity_at_633_nm": {"ε1": -1.1, "ε2": 23}, "interband_ε2": {"0.5 eV": 87, "0.75 eV": 62, "1 eV": 57, "1.25 eV": 44, "1.5 eV": 33, "2 eV": 22, "3 eV": 19, "5 eV": 12}, "plasmonic_quality_−ε1/ε2_at_633_nm": 0.05, "colour_CIELAB": {"L*": 79, "a*": 2, "b*": 3, "C*": 4}, "sunlight_absorbed_by_an_opaque_piece_percent": 39, "daylight_through_a_10_nm_film_percent": 21, "width_of_hyperbolic_range_eV": 0.0, "absorption_of_a_small_sphere_in_water_um2_per_um3": {"400 to 700 nm": 13, "700 to 1350 nm": 3.8}, "mean_interband_ε2_from_800_to_2500_nm": 54}, "structure": {"cell": {"a": 5.976, "c": 4.868}, "sites": [["Ta", "8m", 0.174, 0.3503, 0], ["Ni", "2a", 0, 0, 0.25], ["B", "2c", 0.5, 0.5, 0.25]], "relaxed_in": "r²SCAN", "starting_structure": "a calculated one, made by putting other elements into a structure from the Materials Project or the Crystallography Open Database and relaxing it with the learned potential PET-OMat"}, "ground_state": {"method": "r²SCAN", "program": "dft", "energy_above_hull_meV_per_atom": 31, "magnetic_order": "none"}, "notes_on_the_results": {"notes": ["The free electrons' plasma energy is 2.73 eV (2.4 across c and 3.3 along c). The plasmon is given for light polarised along c, where the crystal conducts best. That polarisation's ε₁ first rises through zero at 0.39 eV, but with an ε₂ of 118 that is too damped to count as a plasmon. The lowest zero that is sharp, or has little loss, is the plasmon at 20.87 eV.", "For light polarised along c, the ε₂ of the transitions between bands is already over 1 at 0.3 eV, the lowest energy that is looked at, so no onset is given. A clear window, in which it stays under 1 just above the plasmon, is looked for only where the plasmon lies under 5 eV.", "At 633 nm, by axis, ε is 4.6 + 24i across c and −13 + 20i along c. Depending on the polarisation, it reflects 54% across c and 68% along c, a contrast of 14 points.", "The absorption of a small sphere of it in water has no strong, clear peak between 0.5 and 5 eV, but rises to 43 μm² per μm³ by 5 eV. The sphere's plasmon needs ε₁ near −3.5 and a small ε₂.", "From 1.00 eV to 3.08 eV, ε₁ is negative for one polarisation and positive for another, and that is the widest of several such stretches. But to count as hyperbolic it has to be larger in size than ε₂ in both, and no such range is 0.05 eV wide. Within that stretch it comes nearest at 2.00 eV, where ε is 4.7 + 24i across c and −11 + 18i along c."]}, "run_times": {"this_property": ["r²SCAN single point with independent-particle optics (12 atoms, 350 k-points, 175-point k-mesh for the optics, 178 bands, k·p interpolation between the k-points): 91 s on 4 vCPUs (AMD EPYC)."]}}